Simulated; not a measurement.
{"formula": "Ca2IrPtSn4", "space_group": "Amm2", "property": "relaxed structure and formation energy", "method": {"name": "r²SCAN", "program": "our DFT code", "known_error": "On alloys and other crystals with few anions or none in our tests, it missed measured formation enthalpies by 0.05 eV per atom and volumes by 1.5% on average. Its competing phases and elements may have used any of our builds. Put on one zero, their energies agreed within 0.13 meV per atom in nine of ten, but about one magnetic run in fifty ended in another state."}, "notes": ["A learned potential took the relaxation's first steps, and DFT finished it. No distortion of lower symmetry was looked for, except any that an order of spins or orbitals brings, so the crystal may be unstable against one.", "The values with spin–orbit coupling rest on a further run, with no atom moved. All the others leave it out. In our tests on six compounds, our DFT code and VASP differed by 0.01 eV per atom on average in the coupling's effect on the formation energy.", "The hull is built from a list of measured and predicted phases of these elements, in the same method. Most of those were relaxed by a learned potential and then loosely by DFT, which in a few left the potential's cell as it was.", "In our tests the cohesive energies of 22 transition metals missed by 0.4 eV per atom on average, and a compound carries its elements' errors in proportion.", "The states at the Fermi level are averaged over about 0.1 eV.", "A label such as Ca1 counts that element's sites, in the structure's order.", "The formation energy is relative to fcc Ca, fcc Ir, fcc Pt and grey Sn.", "Our list of phases has no other structure of this formula, so none was compared.", "r²SCAN puts grey tin, the reference for Sn, about 0.1 eV per atom too far below white tin, the metal (against the real difference in Mehl et al., arXiv:2010.07168). So a metal's formation energy can be about 0.1 eV too high for each Sn atom, as our fit to measured intermetallics also finds, with a wide scatter. That changes its energy above the hull only where elemental Sn is a competing phase."], "values": {"formation_energy_eV_per_atom": -0.7, "energy_above_hull_meV_per_atom": 1, "cohesive_energy_eV_per_atom": 4.45, "band_gap_eV": 0.0, "states_at_fermi_level_per_eV_per_atom": 0.35, "unenhanced_sommerfeld_coefficient_mJ_per_K2_per_mol_of_atoms": 0.81, "density_g_per_cm3": 8.65, "volume_Å3_per_atom": 22.61, "magnetic_order": "none", "formation_energy_with_spin_orbit_eV_per_atom": -0.688, "band_gap_with_spin_orbit_eV": 0.0, "states_at_fermi_level_with_spin_orbit_per_eV_per_atom": 0.33, "dimensions_of_bonding": 3, "is_polar": true, "nearest_neighbours_Å": {"Ir–Sn": 2.74, "Pt–Sn": 2.78, "Ca–Ir": 3.04, "Ca–Pt": 3.04}, "neighbours": {"Ca1": "3 Ir (1 at 3.04 and 2 at 3.26 Å) and 10 Sn (4 at 3.22, 2 at 3.50 and 4 at 3.52 Å)", "Ca2": "3 Pt (1 at 3.04 and 2 at 3.26 Å) and 10 Sn (4 at 3.25, 2 at 3.52 and 4 at 3.55 Å)", "Ir": "6 Sn (2 at 2.74 and 4 at 2.75 Å) and 3 Ca (1 at 3.04 and 2 at 3.26 Å)", "Pt": "6 Sn at 2.78 Å and 3 Ca (1 at 3.04 and 2 at 3.26 Å)", "Sn1": "2 Ir at 2.75 Å, 1 Pt at 2.78 Å, 4 Sn (1 at 3.06, 1 at 3.22 and 2 at 3.26 Å) and 5 Ca (2 at 3.25, 1 at 3.50 and 2 at 3.52 Å)", "Sn2": "1 Ir at 2.74 Å, 2 Pt at 2.78 Å, 4 Sn (1 at 3.15, 1 at 3.22 and 2 at 3.26 Å) and 5 Ca (2 at 3.22, 1 at 3.52 and 2 at 3.55 Å)"}, "lowest_mixture_of_other_formulas": [{"formula": "CaIrSn2", "space_group": "Cmcm", "share_of_atoms": 0.5, "formation_energy_eV_per_atom": -0.629, "structure_is_from": "the Materials Project"}, {"formula": "Ca2Pt3Sn5", "space_group": "Pnma", "share_of_atoms": 0.312, "formation_energy_eV_per_atom": -0.773, "structure_is_from": "the Materials Project"}, {"formula": "CaSn2", "space_group": "R-3m", "share_of_atoms": 0.094, "formation_energy_eV_per_atom": -0.548, "structure_is_by_analogy": true}, {"formula": "CaPtSn", "space_group": "Pnma", "share_of_atoms": 0.094, "formation_energy_eV_per_atom": -1.0, "structure_is_from": "the Materials Project"}], "energy_above_that_mixture_meV_per_atom": 1}, "structure": {"cell": {"a": 7.609, "b": 4.348, "c": 10.933}, "sites": [["Ca", "2a", 0, 0, 0], ["Ca", "2b", 0.5, 0, 0.136], ["Ir", "2a", 0, 0, 0.2777], ["Pt", "2b", 0.5, 0, 0.858], ["Sn", "4c", 0.2011, 0, 0.7117], ["Sn", "4c", 0.2931, 0, 0.4241]], "relaxed_in": "r²SCAN", "before_relaxation": {"source": "a calculated one from the Open Quantum Materials Database", "space_group": "Amm2", "cell": {"a": 7.701, "b": 4.36, "c": 10.951}, "sites": [["Ca", "2a", 0, 0, 0], ["Ca", "2b", 0.5, 0, 0.1358], ["Ir", "2a", 0, 0, 0.2786], ["Pt", "2b", 0.5, 0, 0.8567], ["Sn", "4c", 0.2015, 0, 0.711], ["Sn", "4c", 0.2925, 0, 0.425]]}}, "notes_on_the_results": {"notes": ["The relaxed crystal is itself among the listed phases, one from OQMD.", "No lower state came from starting with parallel or opposed spins."]}, "run_times": {"relaxation_and_ground_state": ["The learned potential PET-MAD, first guess at the structure, which DFT may not use (8 atoms): 17 s on 4 vCPUs (AMD EPYC).", "Our DFT code, r²SCAN single point, 5 runs (8 atoms): from 17 s (72 k-points, spin-polarised) to 34 s (540 k-points) on 4 vCPUs (AMD EPYC), summing to 2.0 min.", "Our DFT code, r²SCAN single point, 4 runs (16 atoms, 96 k-points, spin-polarised, light settings): 21 to 23 s each on 16 vCPUs (AMD EPYC), summing to 87 s.", "Our DFT code, r²SCAN relaxation (8 atoms, 240 k-points, 4 steps): 15 s on 16 vCPUs (AMD EPYC).", "Our DFT code, r²SCAN single point with band energies (8 atoms, 240 k-points, bands at 244 k-points): 22 s on 16 vCPUs (AMD EPYC).", "Our DFT code, r²SCAN single point with density of states (8 atoms, 108 k-points, 864-point k-mesh for the density of states): 46 s on 4 vCPUs (AMD EPYC).", "Our DFT code, r²SCAN+SOC single point with density of states (8 atoms, 108 k-points, 864-point k-mesh for the density of states): 36 s on 16 vCPUs (AMD EPYC).", "Together these used 55 vCPU-minutes."]}}